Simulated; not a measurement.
{"formula": "Ba9Ge4O", "space_group": "I4/m", "property": "elastic stiffness", "method": {"name": "r²SCAN, from the stresses under strains of about 1% with the atoms relaxed, at 0 K", "program": "dft", "known_error": "In our tests of r²SCAN on semiconductors and insulators without moments, the bulk modulus was typically 6% from the measured one (167 crystals), and the shear modulus 4%, mostly too high (57)."}, "notes": ["The constants are the independent ones, in Voigt's notation, with x along a and y in the plane of a and b.", "The first three moduli are a polycrystal's, as Hill's means of Reuss's and Voigt's bounds, and they give the sound speeds and the Debye temperature. The hydrostatic bulk modulus is a single crystal's, in the limit of zero pressure. The minimum conductivity is Cahill's estimate of what vibrations alone would carry in the same solid fully disordered, at high temperature, and isn't the crystal's.", "An elastically stable crystal can still have unstable vibrations."], "caution": "The crystal's structure or ground state is in some doubt; see the notes after the results.", "structure": {"cell": {"a": 13.491, "c": 5.591}, "sites": [["Ba", "2a", 0, 0, 0], ["Ba", "8h", 0.1204, 0.3543, 0], ["Ba", "8h", 0.3289, 0.607, 0], ["Ge", "8h", 0.0993, 0.7559, 0], ["O", "2b", 0, 0, 0.5]], "relaxed_in": "r²SCAN", "starting_structure": "a calculated one, made by putting other elements into a structure from the Materials Project or the Crystallography Open Database and relaxing it with the learned potential PET-OMat"}, "values": {"bulk_modulus_GPa": 26.8, "shear_modulus_GPa": 15.4, "young_modulus_GPa": 38.8, "poisson_ratio": 0.26, "elastically_stable": true, "elastic_constants_GPa": {"C11": 41.2, "C12": 14.9, "C13": 19.2, "C33": 56.4, "C44": 16.9, "C66": 15.5, "C16": 1.6}, "density_g_per_cm3": 5.03, "hydrostatic_bulk_modulus_GPa": 26.3, "bulk_modulus_bounds_GPa": [26.3, 27.3], "shear_modulus_bounds_GPa": [15.2, 15.6], "universal_anisotropy_index": 0.15, "bulk_over_shear_modulus": 1.74, "young_moduli_along_x_y_z_GPa": [32.4, 32.4, 43.3], "linear_compressibilities_along_x_y_z_per_TPa": [15.3, 15.3, 7.29], "longitudinal_sound_speed_km_per_s": 3.07, "transverse_sound_speed_km_per_s": 1.75, "mean_sound_speed_km_per_s": 1.94, "debye_temperature_K": 175, "minimum_lattice_thermal_conductivity_W_per_m_K": 0.33}, "ground_state": {"method": "r²SCAN", "program": "dft", "energy_above_hull_meV_per_atom": 31, "magnetic_order": "none"}, "notes_on_the_results": {"notes": ["The remaining notes are on the crystal's structure and ground state.", "In r²SCAN, a gap as narrow as this crystal's is often half the real one, or less."]}, "run_times": {"this_property": ["r²SCAN relaxation in a fixed cell for the elastic constants, 5 runs (14 atoms, 10×10×10 k-mesh): from 1.9 min (2 steps) to 12 min (5 steps) on 16 vCPUs (AMD EPYC), summing to 34 min.", "r²SCAN single point for the elastic constants (14 atoms, 10×10×10 k-mesh): 37 s on 16 vCPUs (AMD EPYC).", "Together these used 9.3 vCPU-hours."]}}